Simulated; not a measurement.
{"formula": "BaLaZnNbO6", "space_group": "P1", "property": "phonon spectrum", "method": {"name": "harmonic phonons by finite displacements in r²SCAN", "program": "The DFT code for the forces and phonopy 4.13 for the dynamical matrices, with our own scripts for the force constants, their interpolation and the sums", "known_error": "In our tests of r²SCAN on insulators without moments, the highest optical frequency at Γ, without any longitudinal shift, was typically 1.3% from the measured one (91 crystals) and the entropy at 298 K 1.2% (62), with nine in ten within about 6 and 4%, but one soft polar mode was 30% too low. Those tests had phonopy's usual interpolation, and not this one, which hasn't been tested against measurement. It's least sure for the softest sound waves, which it can make too stiff or too soft, and so for the displacements, above all in layers, chains or molecules."}, "notes": ["The force constants are from frozen waves at 8 distinct wavevectors, on a superlattice that is at least 11 Å across.", "The LO–TO splitting is from Born charges and ε∞ found by perturbation theory with r²SCAN.", "The optical frequencies at Γ are without the shift of the longitudinal modes.", "The sums over the modes are given whether or not the crystal survives to each temperature, and leave out anharmonicity and thermal expansion.", "An instability between the calculated wavevectors could be missed, as could a weak one to a uniform strain.", "The Debye temperature is that of a Debye spectrum with the same mean frequency, and can lie far from the usual one, which rests on the sound waves.", "Wavevectors q are in the reciprocal axes of the conventional cell.", "The remaining notes are on the crystal's structure and ground state.", "In a wide-gap oxide of Ti, V, Nb, Ta, Mo or W, the gap in r²SCAN is typically 0 to 15% below the measured edge of absorption, by our tests."], "values": {"has_imaginary_modes": false, "highest_frequency_cm-1": 754, "optical_frequencies_at_gamma_cm-1": [88, 95, 113, 127, 141, 141, 144, 155, 172, 176, 192, 245, 248, 251, 306, 307, 316, 328, 397, 408, 416, 481, 482, 522, 534, 552, 752], "highest_longitudinal_frequency_at_gamma_cm-1": 754, "frequencies_at_zone_boundary_cm-1": {"q = (1/2, 1/2, 1/2)": [43, 79, 89, 92, 108, 128, 129, 135, 143, 148, 192, 201, 214, 219, 255, 260, 279, 302, 349, 355, 365, 377, 426, 471, 485, 516, 533, 556, 654, 730], "q = (0, 0, 1/2)": [56, 67, 82, 97, 104, 112, 143, 156, 171, 172, 185, 193, 203, 214, 245, 269, 270, 294, 329, 336, 373, 387, 423, 452, 456, 472, 548, 562, 683, 736], "q = (0, 1/2, 0)": [59, 67, 83, 96, 102, 105, 137, 153, 164, 171, 174, 192, 205, 212, 228, 237, 265, 316, 321, 337, 371, 387, 434, 441, 472, 485, 540, 556, 685, 738], "q = (1/2, 1/2, 0)": [64, 77, 82, 88, 102, 109, 145, 157, 165, 169, 188, 195, 200, 223, 245, 259, 286, 291, 329, 336, 380, 383, 428, 441, 460, 468, 542, 563, 696, 732], "q = (1/2, 0, 1/2)": [67, 73, 84, 90, 100, 104, 137, 149, 160, 173, 175, 188, 197, 221, 227, 242, 283, 306, 322, 340, 376, 381, 433, 440, 469, 482, 545, 548, 692, 739], "q = (1/2, 0, 0)": [69, 71, 88, 95, 97, 125, 128, 133, 147, 185, 188, 200, 212, 218, 230, 264, 274, 306, 344, 348, 368, 380, 433, 454, 476, 522, 525, 579, 655, 723], "q = (0, 1/2, 1/2)": [70, 81, 82, 93, 103, 116, 128, 136, 139, 162, 192, 198, 206, 233, 250, 261, 280, 294, 350, 354, 364, 376, 430, 468, 480, 526, 532, 554, 653, 730]}, "dispersion_cm-1": {"(ζ, 0, 0)": {"ζ = 0": [0, 0, 0, 94, 96, 116, 127, 141, 142, 145, 155, 173, 176, 242, 248, 250, 261, 306, 309, 328, 397, 406, 415, 447, 481, 485, 532, 537, 673, 752], "ζ = 1/4*": [56, 59, 99, 101, 108, 114, 132, 135, 151, 163, 170, 186, 191, 215, 235, 259, 265, 305, 322, 329, 391, 396, 429, 449, 465, 515, 528, 544, 670, 743], "ζ = 1/2": [69, 71, 88, 95, 97, 125, 128, 133, 147, 185, 188, 200, 212, 218, 230, 264, 274, 306, 344, 348, 368, 380, 433, 454, 476, 522, 525, 579, 655, 723]}, "(0, ζ, 0)": {"ζ = 0": [0, 0, 0, 90, 95, 113, 128, 141, 144, 144, 156, 175, 179, 240, 245, 251, 258, 307, 309, 327, 397, 407, 416, 444, 481, 489, 523, 545, 668, 752], "ζ = 1/4*": [42, 48, 91, 100, 107, 113, 129, 138, 147, 152, 159, 180, 187, 230, 244, 247, 262, 311, 315, 321, 388, 401, 430, 451, 465, 484, 533, 551, 674, 748], "ζ = 1/2": [59, 67, 83, 96, 102, 105, 137, 153, 164, 171, 174, 192, 205, 212, 228, 237, 265, 316, 321, 337, 371, 387, 434, 441, 472, 485, 540, 556, 685, 738]}, "(0, 0, ζ)": {"ζ = 0": [0, 0, 0, 88, 97, 119, 130, 141, 144, 146, 157, 172, 189, 237, 246, 249, 262, 306, 316, 327, 397, 408, 413, 425, 481, 483, 534, 552, 661, 753], "ζ = 1/4*": [44, 47, 85, 104, 106, 119, 131, 144, 146, 158, 164, 179, 193, 234, 243, 259, 272, 304, 315, 327, 391, 400, 416, 441, 462, 482, 540, 557, 669, 748], "ζ = 1/2": [56, 67, 82, 97, 104, 112, 143, 156, 171, 172, 185, 193, 203, 214, 245, 269, 270, 294, 329, 336, 373, 387, 423, 452, 456, 472, 548, 562, 683, 736]}}, "density_of_states": {"bin_width_cm-1": 40, "percent_of_modes": [0, 7, 13, 10, 11, 8, 7, 5, 6, 6, 4, 7, 3, 6, 1, 0, 3, 1, 3]}, "mean_frequency_cm-1": 293, "mean_frequency_by_element_cm-1": {"Ba": 120, "La": 111, "Zn": 165, "Nb": 255, "O": 379}, "debye_temperature_of_the_mean_frequency_K": 562, "widest_gap_cm-1": 74, "branch_groups": [{"branches": 28, "range_cm-1": [0, 579], "kinetic_energy_percent": {"O": 57, "Ba": 11, "La": 11, "Zn": 11, "Nb": 10}}, {"branches": 1, "range_cm-1": [653, 696], "kinetic_energy_percent": {"O": 91}}, {"branches": 1, "range_cm-1": [721, 754], "kinetic_energy_percent": {"O": 99}}], "zero_point_energy_meV_per_atom": 54.4, "vibrational_free_energy_meV_per_atom": {"50 K": 54, "100 K": 52, "200 K": 39, "298 K": 19, "600 K": -84, "1000 K": -276}, "vibrational_entropy_J_per_K_mol_atoms": {"50 K": 2.0, "100 K": 7.0, "200 K": 16.5, "298 K": 24.1, "600 K": 39.8, "1000 K": 52.1}, "isochoric_heat_capacity_J_per_K_mol_atoms": {"50 K": 4.3, "100 K": 10.2, "200 K": 17.3, "298 K": 20.6, "600 K": 23.6, "1000 K": 24.4}, "isochoric_specific_heat_at_298_K_J_per_g_K": 0.388, "mean_on_site_force_constant_N_per_m": {"Ba": 139, "La": 145, "Zn": 118, "Nb": 457, "O": 163}, "rms_displacement_along_one_axis_at_298_K_Å": {"Ba": 0.075, "La": 0.089, "Zn": 0.078, "Nb": 0.063, "O": 0.095}, "rms_displacement_along_one_axis_at_0_K_Å": {"Ba": 0.034, "La": 0.037, "Zn": 0.042, "Nb": 0.032, "O": 0.06}, "rms_displacement_by_axis_at_298_K_Å": {"Ba": {"a": 0.075, "b": 0.076, "c": 0.075}, "La": {"a": 0.084, "b": 0.089, "c": 0.09}, "Zn": {"a": 0.078, "b": 0.08, "c": 0.08}, "Nb": {"a": 0.062, "b": 0.063, "c": 0.063}, "O": {"a": 0.093, "b": 0.095, "c": 0.094}}}, "structure": {"cell": {"a": 5.718, "b": 5.698, "c": 5.699, "alpha": 90.37, "beta": 119.58, "gamma": 119.59}, "sites": [["Ba", "1a", 0, 0, 0], ["La", "1a", 0.0017, 0.5115, 0.4882], ["Zn", "1a", 0.501, 0.252, 0.7488], ["Nb", "1a", 0.5011, 0.7489, 0.2511], ["O", "1a", 0.0156, 0.5226, 0.0445], ["O", "1a", 0.464, 0.537, 0.5268], ["O", "1a", 0.4663, 0.9262, 0.951], ["O", "1a", 0.5001, 0.4632, 0.0548], ["O", "1a", 0.5777, 0.079, 0.4828], ["O", "1a", 0.9879, 0.955, 0.4862]], "relaxed_in": "r²SCAN", "starting_structure": "a calculated one from the Alexandria database"}, "ground_state": {"method": "r²SCAN", "program": "dft", "energy_above_hull_meV_per_atom": 42, "magnetic_order": "none"}, "notes_on_the_results": {"notes": ["For the interpolation, each force constant, apart from the dipoles' part, which is summed by Ewald's method, is shared among its pair's periodic images, with weights that fall as the seventh power of their distance, and the shares are then adjusted to meet Born and Huang's conditions of rotational invariance and zero stress. That leaves the modes at the superlattice's own wavevectors as they were calculated.", "The zone's boundary is listed only where a wave doubles the cell. The softest mode there has 59% of its kinetic energy on La and 33% on O. O moves furthest.", "The dispersion's lines are in the reciprocal axes of the conventional cell, and run from Γ up to the wave that doubles the primitive cell. A point with * is interpolated, which is least sure for the lowest branches, and can make a real mode imaginary, or an imaginary one real. At ζ = 0 the longitudinal modes have their shift for that direction."]}, "run_times": {"this_property": ["r²SCAN single point, 280 runs: from 9 s (10 atoms, 4×4×4 k-mesh) to 24 s (20 atoms, 32 k-points) on 4 vCPUs, summing to 88 min.", "r²SCAN DFPT permittivity and Born charges with their ground state (10 atoms, 4×4×4 k-mesh, further k-points of its own for the field's response): 15 s on 16 vCPUs (AMD EPYC).", "phonopy, phonon spectrum and thermal properties from given force constants (10 atoms): 5 s on 4 vCPUs (Intel Xeon).", "phonopy, phonon spectrum and thermal properties from given force constants (10 atoms): 43 s on 1 vCPU (Intel Xeon).", "phonopy, phonon density of states from given force constants (10 atoms): 18 s on 1 vCPU (Intel Xeon).", "phonopy, phonon dispersion from given force constants (10 atoms): 1 s on 1 vCPU (Intel Xeon).", "Together these used 5.9 vCPU-hours."]}}